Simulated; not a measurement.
{"formula": "GdScS3", "space_group": "Pnma", "property": "relaxed structure and ground state", "method": {"name": "PBE0", "program": "dft", "in_general": "The crystal is relaxed with density functional theory in a plane-wave PAW code, using PBE0, a hybrid functional with a quarter of exact exchange, with spin. DFT starts from a learned potential's guess (PET-MAD or PET-OMat) where that lies near the starting structure, and from the starting structure too where the guess goes far. A few collinear magnetic orders are tried wherever a moment survives, and the relaxation keeps the starting symmetry unless such an order lowers it. All this is at 0 K, for perfectly ordered crystals, without zero-point energy, spin–orbit coupling, a Hubbard U or long-range dispersion forces. Here r²SCAN relaxes each crystal first and searches its magnetic orders. PBE0 then relaxes it again on a coarser k-mesh, and its energy is corrected to the usual mesh by the change that r²SCAN shows between the two. In HSE06, where we tested it, that leaves an error of about 2 meV per atom in an insulator, and up to 20 in a metal. Where both functionals give a crystal no moments and a gap of over 0.15 eV, and r²SCAN shows that the coarser mesh displaces its structure, that is corrected in the same way."}, "values": {"volume_Å3_per_atom": 21.52, "density_g_per_cm3": 4.61, "formation_energy_eV_per_atom": -2.233, "band_gap_eV": 3.52, "least_direct_gap_eV": 3.61, "magnetic_order": "antiferromagnetic", "net_spin_moment_μB_per_formula_unit": 0.0, "largest_atomic_spin_moment_μB": 6.99}, "structure": {"cell": {"a": 7.04, "b": 9.52, "c": 6.421}, "sites": [["Gd", "4c", 0.0982, 0.25, 0.4612], ["Sc", "4a", 0, 0, 0], ["S", "4c", 0.4551, 0.25, 0.6382], ["S", "8d", 0.186, 0.5679, 0.6783]], "relaxed_in": "PBE0", "starting_structure": "a measured one from the Crystallography Open Database", "before_relaxation": {"space_group": "Pnma", "cell": {"a": 7.036, "b": 9.457, "c": 6.383}, "sites": [["Gd", "4c", 0.0985, 0.25, 0.4626], ["Sc", "4a", 0, 0, 0], ["S", "4c", 0.4553, 0.25, 0.6385], ["S", "8d", 0.1849, 0.5669, 0.6752]]}}, "measured": ["Measured at an unlisted temperature: a = 7.036 Å, b = 9.457 Å and c = 6.383 Å (Jin et al., Journal of Solid State Chemistry 182, 1075, 2009; COD 1528608). The relaxed volume is 1.3% larger. In the measured cell, the relaxed fractional coordinates put every atom within 0.03 Å of its measured place."], "notes_on_the_results": {"notes": ["Relaxed GdScS₃: space group Pnma, 20 atoms in the primitive cell, 21.52 Å³ per atom, 4.61 g/cm³", "Neighbours: Gd has 8 S (6 at 2.76 to 2.93 and 2 at 3.39 Å) [1 more S at 3.98 Å]. Sc has 6 S (2 at 2.53, 2 at 2.56 and 2 at 2.57 Å) [ScS₆ octahedron]. S1 has 2 Sc at 2.56 Å and 2 Gd at 2.76 Å. S2 has 2 Sc at 2.53 and 2.57 Å and 3 Gd (1 at 2.79, 1 at 2.93 and 1 at 3.39 Å). The shortest Gd–Sc distance is 3.71 Å.", "Formation energy: −2.233 eV per atom, from ferromagnetic hcp Gd (space group P6_3/mmc), hcp Sc (space group P6_3/mmc, ferromagnetic in the lowest state that our search found in PBE0, unlike the real metal) and orthorhombic S₈ (space group Fddd).", "Magnetism: undecided, since the lowest states are too close to rank with confidence. One has a net moment of 3.5 μB per formula unit, and the results here are for another, which is antiferromagnetic, with no net moment. That doubt is from r²SCAN's search. Spins are parallel out to 4.44 Å, and opposed in all of the Gd–Gd pairs at 4.98 Å and in none at 5.11 Å. The spins form alternating (010) layers, 4.8 Å apart. The pairs that S bridges at over 140° are Gd–S–Gd at 6.13 Å (151°), all opposed. The moments within atomic spheres, whose radii are about 0.4 of each atom's shortest bond and so grow with it, are Gd ±6.99 μB. r²SCAN searched the magnetic orders from 13 collinear starts, and its best with opposed spins was then relaxed in PBE0, as were parallel spins. In PBE0 it lies 0.3 meV per Gd below them, which is too little to rank them. In r²SCAN itself, the best order with opposed spins lies 0.5 meV per Gd below parallel spins.", "r²SCAN had relaxed the crystal to 21.57 Å³ per atom.", "Band gap (PBE0): 3.52 eV, indirect, from Γ to the zone-boundary point k = (0.5, 0, 0.5). The least direct gap is 3.61 eV, at Γ. On this structure r²SCAN's gap is 2.10 eV, and direct. Here k is in the reciprocal axes of the conventional cell."]}, "run_times": {"this_calculation": ["r²SCAN single point, 12 runs (20 atoms, spin-polarised): from 22 s to 48 s (both of those: 18 k-points, light settings) on 4 vCPUs (Intel Xeon), summing to 6.4 min.", "r²SCAN single point, 13 runs (spin-polarised): from 9 s (40 atoms, 9 k-points, light settings) to 62 s (40 atoms, 8 k-points, light settings) on 16 vCPUs, summing to 5.7 min.", "r²SCAN relaxation (20 atoms, 24 k-points, spin-polarised, 5 steps): 19 s on 16 vCPUs (Intel Xeon).", "PBE0 single point, 2 runs (20 atoms, 18 k-points, spin-polarised): 3.4 to 4.3 min each on 16 vCPUs (Intel Xeon).", "PBEsol+U single point, 2 runs (20 atoms, 8 k-points, spin-polarised): 22 to 24 s each on 4 vCPUs (Intel Xeon).", "PBE0 single point, 2 runs (20 atoms, 18 k-points, spin-polarised): 2.1 to 8.8 min each on 16 vCPUs.", "PBE0 relaxation, 2 runs (20 atoms, 18 k-points, spin-polarised, 4 steps): 3.5 min each on 16 vCPUs (Intel Xeon).", "r²SCAN single point with band energies, 2 runs (20 atoms, 96 k-points, spin-polarised): 23 s (bands at 4 k-points) and 39 s (bands at 57 k-points) on 16 vCPUs (AMD EPYC).", "PBE0 single point with band energies (20 atoms, 24 k-points, bands at 3 k-points, spin-polarised): 2.4 min on 16 vCPUs (AMD EPYC).", "Together these used 9.8 vCPU-hours."]}}